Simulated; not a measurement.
{"formula": "YbRhSn", "space_group": "P-62m", "property": "relaxed structure and formation energy", "method": {"name": "r²SCAN", "program": "our DFT code", "known_error": "On alloys and other crystals with few anions or none in our tests, it missed measured formation enthalpies by 0.05 eV per atom and volumes by 1.5% on average."}, "notes": ["The hull is built from a list of measured and predicted phases of these elements, in the same method. Most of those were relaxed by a learned potential and then loosely by DFT, which in a few left the potential's cell as it was.", "In our tests the cohesive energies of 22 transition metals missed by 0.4 eV per atom on average, and a compound carries its elements' errors in proportion.", "The states at the Fermi level are averaged over about 0.1 eV.", "A label such as Rh1 counts that element's sites, in the structure's order.", "The formation energy is relative to fcc Yb, fcc Rh and grey Sn.", "A real form can lie above another if it is made at high pressure or temperature. DFT can also misrank two forms, as r²SCAN puts rutile above anatase, and hcp Co above bcc.", "r²SCAN binds trivalent Yb too weakly, by about 0.6 eV for each Yb atom beyond its usual error, and divalent YbCl₂ by 0.4, in our tests against measurement. It also puts Yb's filled 4f levels too high, which narrows the gap of a compound of divalent Yb or closes it. r²SCAN puts grey tin, the reference for Sn, about 0.1 eV per atom too far below white tin, the metal (against the real difference in Mehl et al., arXiv:2010.07168). So a metal's formation energy can be about 0.1 eV too high for each Sn atom, as our fit to measured intermetallics also finds, with a wide scatter. That changes its energy above the hull only where elemental Sn is a competing phase."], "caution": "Some of these results are doubtful; see the notes after them.", "values": {"formation_energy_eV_per_atom": -0.813, "energy_above_hull_meV_per_atom": 15, "cohesive_energy_eV_per_atom": 4.39, "band_gap_eV": 0.0, "states_at_fermi_level_per_eV_per_atom": 0.97, "unenhanced_sommerfeld_coefficient_mJ_per_K2_per_mol_of_atoms": 2.29, "density_g_per_cm3": 10.51, "volume_Å3_per_atom": 20.78, "magnetic_order": "none", "list_of_orders": [{"order": "no moments", "energy_meV_per_magnetic_atom": 0}, {"order": "spins opposed in none of the Yb–Yb pairs at 3.86 Å, all at 3.99 Å and none at 5.19 Å (0.2 μB on Yb)", "energy_meV_per_magnetic_atom": 0.6}, {"order": "spins opposed in 2/3 of the Yb–Yb pairs at 3.86 Å, all at 3.99 Å and none at 5.19 Å (0.2 μB on Yb)", "energy_meV_per_magnetic_atom": 0.6}, {"order": "spins opposed in 2/3 of the Yb–Yb pairs at 3.86 Å, none at 3.99 Å and none at 5.19 Å (0.2 μB on Yb)", "energy_meV_per_magnetic_atom": 0.9}], "formation_energy_with_spin_orbit_eV_per_atom": -0.836, "band_gap_with_spin_orbit_eV": 0.0, "states_at_fermi_level_with_spin_orbit_per_eV_per_atom": null, "dimensions_of_bonding": 3, "is_polar": false, "nearest_neighbours_Å": {"Rh–Sn": 2.76, "Yb–Rh": 2.99}, "neighbours": {"Yb": "5 Rh (4 at 2.99 and 1 at 3.00 Å) and 6 Sn (2 at 3.16 and 4 at 3.30 Å)", "Rh1": "6 Sn at 2.76 Å and 3 Yb at 3.00 Å", "Rh2": "3 Sn at 2.76 Å and 6 Yb at 2.99 Å", "Sn": "4 Rh at 2.76 Å, 6 Yb (2 at 3.16 and 4 at 3.30 Å) and 2 Sn at 3.30 Å"}, "shortest_distances_of_other_pairs_Å": {"Yb–Yb": 3.86, "Rh–Rh": 3.99}, "lowest_mixture_of_other_formulas": [{"formula": "Yb4Rh7Sn6", "space_group": "Im-3m", "share_of_atoms": 0.578, "formation_energy_eV_per_atom": -0.761, "structure_is_by_analogy": true}, {"formula": "Yb2Rh2Sn", "space_group": "C2/c", "share_of_atoms": 0.238, "formation_energy_eV_per_atom": -0.794, "structure_is_by_analogy": true}, {"formula": "Yb5Sn4", "space_group": "Pnma", "share_of_atoms": 0.184, "formation_energy_eV_per_atom": -0.779, "structure_is_from": "the Materials Project"}], "energy_above_that_mixture_meV_per_atom": -40}, "measured": ["Measured at an unlisted temperature: a = 7.532 Å and c = 3.665 Å (Zeitschrift für Naturforschung B 56, 589, 2001; COD 7222601). The relaxed volume is 3.9% larger. In the measured cell, the relaxed fractional coordinates put every atom within 0.05 Å of its measured place. One Yb atom's 2 nearest Yb in the measured crystal lie at a mean of 3.67 Å, and in the relaxed one the same atoms lie at a mean of 4.00 Å. Either the calculation or the measurement may be at fault, since published coordinates are often much less sure than the cell.", "The measured magnetic order is antiferromagnetic, by magnetic susceptibility and specific heat (Trovarelli et al., Physical Review B, 2000).", "A real order can be non-collinear, or repeat over a longer distance than any of the few arrangements that are calculated.", "Measured: volume 20.01 Å³/atom (diffraction)."], "structure": {"cell": {"a": 7.352, "c": 3.995}, "sites": [["Yb", "3f", 0.4077, 0, 0], ["Rh", "1a", 0, 0, 0], ["Rh", "2d", "1/3", "2/3", 0.5], ["Sn", "3g", 0.7407, 0, 0.5]], "relaxed_in": "r²SCAN", "before_relaxation": {"source": "a measured one from the Crystallography Open Database", "space_group": "P-62m", "cell": {"a": 7.532, "c": 3.665}, "sites": [["Yb", "3f", 0.4015, 0, 0], ["Rh", "1a", 0, 0, 0], ["Rh", "2d", "1/3", "2/3", 0.5], ["Sn", "3g", 0.7342, 0, 0.5]]}}, "notes_on_the_results": {"notes": ["DFT reaches this structure both by itself and after a learned potential has taken the relaxation's first steps. No distortion of lower symmetry was looked for, except any that an order of spins or orbitals brings, so the crystal may be unstable against one.", "The values with spin–orbit coupling rest on a further run, with no atom moved. All the others leave it out. In our tests on six compounds, our DFT code and VASP differed by 0.01 eV per atom on average in the coupling's effect on the formation energy. The states vary steeply with energy near the Fermi level, so their average can be far from the density at that level itself.", "Its cell's c ends 9% longer than in the measured structure from which it began, which is beyond the usual error.", "The crystal lies 15 meV per atom above another structure of this formula, one built by analogy in space group Pnma. That structure has a formation energy of −0.828 eV per atom and 21.0 Å³ per atom, and is listed with 12 atoms in its primitive cell. On its own mesh of k-points, that structure's gap is zero in r²SCAN.", "The relaxed crystal is itself among the listed phases, one from the Materials Project, and the Materials Project or the COD lists a sample in its space group.", "This is the lowest state found from eight collinear starts. The list's distances and energies, per Yb, are from rougher runs with fewer k-points, on the structure relaxed from parallel spins."]}, "run_times": {"relaxation_and_ground_state": ["The learned potential PET-MAD, first guess at the structure, which DFT may not use (9 atoms): 12 s on 4 vCPUs (AMD EPYC).", "Our DFT code, r²SCAN single point, 12 runs: from 18 s (9 atoms, 225 k-points, light settings) to 4.3 min (9 atoms, 225 k-points, spin-polarised, light settings) on 4 vCPUs (AMD EPYC), summing to 17 min.", "Our DFT code, r²SCAN single point, 5 runs (spin-polarised): from 83 s (18 atoms, 180 k-points, light settings) to 4.8 min (18 atoms, 384 k-points) on 16 vCPUs (AMD EPYC), summing to 13 min.", "Our DFT code, r²SCAN relaxation, 5 runs (9 atoms): from 77 s (637 k-points, 5 steps) to 6.0 min (225 k-points, spin-polarised, 10 steps) on 16 vCPUs (AMD EPYC), summing to 17 min.", "Our DFT code, r²SCAN relaxation, 3 runs (9 atoms): from 95 s (250 k-points, 4 steps) to 6.7 min (128 k-points, spin-polarised, 7 steps) on 4 vCPUs (AMD EPYC), summing to 10 min.", "Our DFT code, r²SCAN single point with band energies (9 atoms, 270 k-points, bands at 128 k-points): 26 s on 16 vCPUs (AMD EPYC).", "Our DFT code, r²SCAN single point with density of states (9 atoms, 128 k-points, 1,024-point k-mesh for the density of states): 32 s on 4 vCPUs (AMD EPYC).", "Our DFT code, r²SCAN+SOC single point with density of states (9 atoms, 128 k-points, 1,024-point k-mesh for the density of states): 2.2 min on 16 vCPUs (AMD EPYC).", "Together these used 10 vCPU-hours."]}}